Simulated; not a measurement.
{"formula": "RbAg2CuSe2", "space_group": "Pnnm", "property": "relaxed structure and formation energy", "method": {"name": "r²SCAN+rVV10", "program": "dft"}, "notes": ["A learned potential took the relaxation's first steps, and DFT finished it. No distortion of lower symmetry was looked for, except any that an order of spins or orbitals brings, so the crystal may be unstable against one.", "The hull is built from a list of measured and predicted phases of these elements, in the same method. Most of those were relaxed by a learned potential and then loosely by DFT, which in a few left the potential's cell as it was.", "In our tests the cohesive energies of 22 transition metals missed by 0.4 eV per atom on average, and a compound carries its elements' errors in proportion.", "The formation energy is relative to bcc Rb, fcc Ag, fcc Cu and trigonal Se.", "Our list of phases has no other structure of this formula, so none was compared.", "r²SCAN+rVV10 puts Cu's and Ag's filled d levels too high, so such a compound's gap is typically 0.6 to 1.1 eV too narrow, and can close."], "values": {"formation_energy_eV_per_atom": -0.452, "energy_above_hull_meV_per_atom": 73, "cohesive_energy_eV_per_atom": 3.24, "band_gap_eV": 0.8, "gap_is_direct": false, "least_direct_gap_eV": 1.01, "density_g_per_cm3": 5.69, "volume_Å3_per_atom": 25.42, "magnetic_order": "none", "dimensions_of_bonding": 3, "is_polar": false, "nearest_neighbours_Å": {"Cu–Se": 2.27, "Ag–Se": 2.64, "Rb–Se": 3.39}, "neighbours": {"Rb": "6 Se (2 at 3.39 and 4 at 3.46 Å) [RbSe₆ octahedron, angles 82 to 98°]", "Ag": "3 Se (2 at 2.64 and 1 at 2.75 Å), 2 Cu at 2.73 Å and 1 Ag at 2.99 Å", "Cu": "2 Se at 2.27 Å (180° apart) and 4 Ag at 2.73 Å", "Se": "1 Cu at 2.27 Å, 3 Ag (2 at 2.64 and 1 at 2.75 Å) and 3 Rb (1 at 3.39 and 2 at 3.46 Å)"}, "shortest_distances_of_other_pairs_Å": {"Rb–Ag": 3.65}, "lowest_mixture_of_other_formulas": [{"formula": "RbAg3Se2", "space_group": "C2/m", "share_of_atoms": 0.5, "formation_energy_eV_per_atom": -0.509, "structure_is_from": "the Materials Project"}, {"formula": "RbCu2Se2", "space_group": "I4/mmm", "share_of_atoms": 0.417, "formation_energy_eV_per_atom": -0.65, "structure_is_by_analogy": true}, {"formula": "Ag", "share_of_atoms": 0.083}], "energy_above_that_mixture_meV_per_atom": 73}, "structure": {"cell": {"a": 7.193, "b": 9.275, "c": 4.572}, "sites": [["Rb", "2a", 0, 0, 0], ["Ag", "4g", 0.4639, 0.1588, 0], ["Cu", "2c", 0, 0.5, 0], ["Se", "4g", 0.2186, 0.6758, 0]], "relaxed_in": "r²SCAN+rVV10", "before_relaxation": {"source": "a calculated one from the Alexandria database", "space_group": "Pnnm", "cell": {"a": 7.303, "b": 9.7, "c": 4.65}, "sites": [["Rb", "2a", 0, 0, 0], ["Ag", "4g", 0.4665, 0.1593, 0], ["Cu", "2c", 0, 0.5, 0], ["Se", "4g", 0.2076, 0.6776, 0]]}}, "notes_on_the_results": {"notes": ["Through its 3 Se, Ag shares corners with 6 Ag (Ag–Se–Ag 116 to 120°). That count leaves out Rb and Cu.", "No moments survive from a start with parallel spins.", "The band gap is indirect, from Γ to the zone-boundary point k = (0, 0.5, 0.5). The least direct gap lies at Γ. Here k is in the reciprocal axes of the conventional cell."], "on_the_method": {"known_error": "On compounds with a large volume per atom in our tests, it missed measured formation enthalpies by 0.06 eV per atom and volumes by 1.7% on average. Its competing phases and elements may have used any of our builds. Put on one zero, their energies agreed within 0.13 meV per atom in nine of ten, but about one magnetic run in fifty ended in another state."}}, "run_times": {"relaxation_and_ground_state": ["The learned potential PET-MAD, first guess at the structure, which DFT may not use (12 atoms): 15 s on 4 vCPUs (AMD EPYC).", "r²SCAN+rVV10 single point, 3 runs (12 atoms): from 27 s (120 k-points) to 38 s (128 k-points) on 4 vCPUs (Intel Xeon), summing to 94 s.", "r²SCAN+rVV10 relaxation (12 atoms, 60 k-points, 6 steps): 13 s on 16 vCPUs (Intel Xeon).", "r²SCAN+rVV10 single point with band energies, 2 runs (12 atoms, 90 k-points): 12 s (bands at 27 k-points) and 32 s (bands at 105 k-points) on 16 vCPUs (Intel Xeon).", "r²SCAN+rVV10 single point with band energies, 2 runs (12 atoms, 90 k-points): 13 s (bands at 7 k-points) and 27 s (bands at 5 k-points) on 4 vCPUs (Intel Xeon).", "Together these used 25 vCPU-minutes."]}}